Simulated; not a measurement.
{"formula": "Cd2UF8", "space_group": "I-42m", "property": "refractive index and optical absorption", "method": {"name": "r²SCAN+U by independent particles, moved to HSE06's gap, without excitons, local fields, phonons or spin–orbit coupling", "program": "dft", "known_error": "We have no test on magnets, and in our tests on 54 other crystals with direct gaps over 1.2 eV, it missed the refractive index measured below the gap by 3% on average."}, "notes": ["In a magnet one shift for all transitions is crude, and those within an ion's own shell, which colour many such crystals, are missing. Its magnetic order, with its orbitals, has less symmetry than the given structure, and so adds to any difference between polarisations. Domains, or warmth, would average that part out. With uranium, spin–orbit coupling could lower the edge by anything from almost nothing to about 1.2 eV, and no value from this spectrum is corrected for that. If p, d or f levels of uranium form a band edge, spin–orbit coupling mixes them, which can brighten a weak or forbidden transition, though not one that parity forbids, and can shrink the spread between polarisations. r²SCAN+U misplaces the f levels of uranium, so the transitions from or to them are unreliable.", "Spin–orbit coupling, which is left out, splits a partly filled f shell, and may change the gap and this spectrum markedly.", "The onsets share the error of HSE06's gap. We have no test on such magnets, and in our tests on four magnetic dioxides of actinides HSE06 missed the measured gap by 0.3 eV on average.", "Coordinates of k are in the reciprocal axes of the conventional cell.", "The remaining notes are on the crystal's structure and ground state.", "The ground state's moments on uranium are the spins alone, without the orbital moments that spin–orbit coupling brings. The real moments on uranium, and their order, may be quite different, or they may vanish.", "In our tests on UO₂, CeO₂ and CeF₃, the gap in r²SCAN+U was about 1 to 3 eV too narrow (against the measured gaps in Chen and Kaltsoyannis, J. Phys. Chem. C 126, 11426, 2022; Lukens et al., Chemical Science, 2023; and Itoh et al., Journal of Luminescence, 2009).", "With spin–orbit coupling a gap in r²SCAN+U is usually too narrow, so it needn't be nearer the real one than the gap without.", "r²SCAN+U can choose the wrong magnetic order, or give one to a crystal that really has none."], "caution": "The crystal's structure or ground state is in some doubt; see the notes after the results.", "structure": {"cell": {"a": 5.287, "c": 11.604}, "sites": [["Cd", "4e", 0, 0, 0.3202], ["U", "2a", 0, 0, 0], ["F", "8i", 0.1896, 0.1896, 0.17], ["F", "8i", 0.2236, 0.2236, 0.44]], "relaxed_in": "r²SCAN+U (U = 1 eV on uranium)", "starting_structure": "a calculated one, made by putting other elements into a structure from the Materials Project or the Crystallography Open Database and relaxing it with the learned potential PET-OMat"}, "values": {"refractive_index_at_long_wavelengths": 1.57, "electronic_permittivity": 2.47, "refractive_index_at_589_nm": 1.58, "refractive_index_at_589_nm_by_polarisation": {"across c": 1.58, "along c": 1.59}, "birefringence_at_long_wavelengths": 0.011, "birefringence_at_589_nm": 0.012, "abbe_number": 62, "onset_of_direct_absorption_at_1_per_μm_eV": 5.84, "onset_above_band_gap_eV": 2.54, "onset_of_direct_absorption_at_10_per_μm_eV": 7.16, "direct_absorption_at_589_nm_per_μm": 0, "efficiency_of_an_ideal_solar_cell_0.5_μm_thick_by_direct_absorption_percent": 0.4}, "ground_state": {"method": "r²SCAN+U", "program": "dft", "energy_above_hull_meV_per_atom": 33, "magnetic_order": "ferromagnetic", "kind_of_order_is_decided_in_this_method": false}, "notes_on_the_results": {"notes": ["Every transition is moved up by 1.50 eV, which makes the least direct gap 3.36 eV, as in HSE06. The band gap in HSE06 is 3.31 eV, and without phonons nothing is absorbed between the two.", "The transition across r²SCAN+U's least direct gap, at a point near k = (0.22, 0.2, 0.17), is forbidden or nearly so: its Kane energy 2|p|²/m is under 0.01 eV. No transition at that point up to 3.0 eV higher has a mean Kane energy of 1 eV.", "Direct absorption that is under 1 per μm, but can still matter in a thick piece, begins at the least direct gap of 3.36 eV.", "Some polarisation reaches 1 per μm at 3.42 eV, and each has done so by 4.84 eV. But they don't all reach it at once until 6.50 eV. By axis, it is first reached at 6.48 eV across c and 3.89 eV along c.", "Up to 10 eV, the mean ε₂, smoothed by 0.1 eV, has peaks of 0.26 at 6.7 eV and 2.0 at 9.2 eV.", "The remaining notes are on the crystal's structure and ground state.", "The magnetic order is undecided, since the lowest states are too close to rank with confidence.", "An order of the f orbitals shifts atoms by up to 0.01 Å, which is averaged out in the structure that is given."]}, "run_times": {"this_property": ["HSE06 single point with band energies, 2 runs (11 atoms, 45 k-points, bands at 10 k-points, spin-polarised): 2.8 to 6.2 min each on 16 vCPUs.", "PBEsol+U single point, 3 runs (11 atoms, 16 k-points, spin-polarised): 9 to 39 s each on 4 vCPUs (Intel Xeon), summing to 67 s.", "PBEsol+U search for the lowest filling of the orbitals (11 atoms, 16 k-points, spin-polarised, light settings): 73 s on 4 vCPUs (Intel Xeon).", "r²SCAN+U single point with independent-particle optics, 2 runs (11 atoms, 256 k-points, spin-polarised): 84 s (1 k-point for the optics, 29 empty bands) and 7.5 min (47 empty bands, k·p interpolation between the k-points) on 16 vCPUs (Intel Xeon).", "Together these used 4.9 vCPU-hours."]}}